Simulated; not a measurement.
{"formula": "CaRuCl6", "space_group": "C2/m", "property": "effective masses", "method": {"name": "r²SCAN+rVV10 without spin–orbit coupling or phonons, as the bare bands' conductivity masses, averaged over each edge's carriers at 300 K", "program": "The DFT code and BoltzTraP2 26.3.1"}, "notes": ["A carrier's mass is the harmonic mean over directions.", "The distance to the next band is the least at one k-point, among the states within 0.1 eV of the edge.", "The masses are averaged over magnetic domains.", "The moments are held in their order, which a real crystal may have lost at 300 K. Another order, even of nearly the same energy, can halve or double a heavy mass.", "The remaining notes are on the crystal's structure and ground state.", "Without a U, the gap in r²SCAN+rVV10 of a compound with moments on an open d shell can be several times too narrow.", "r²SCAN+rVV10 can choose the wrong magnetic order, or give one to a crystal that really has none."], "caution": "Some of these results are doubtful; see the notes after them.", "values": {"electron_mass_mₑ": 16, "electron_masses_by_direction_mₑ": {"along b": 9.8, "at 11° from the normal to the bc plane": 18, "at 11° from c": 37}, "electron_density_of_states_mass_mₑ": 16, "effective_density_of_conduction_states_at_300_K_per_cm3": 1.6e+21, "distance_to_the_next_conduction_band_of_its_spin_eV": 0.0, "hole_mass_mₑ": 5.3, "hole_masses_by_direction_mₑ": {"along c": 2.0, "along b": 28, "normal to the bc plane": 38}, "hole_density_of_states_mass_mₑ": 7.5, "effective_density_of_valence_states_at_300_K_per_cm3": 5.2e+20, "distance_to_the_next_valence_band_of_its_spin_eV": 0.52}, "structure": {"cell": {"a": 7.763, "b": 9.717, "c": 6.667, "beta": 114.17}, "sites": [["Ca", "2a", 0, 0, 0], ["Ru", "2c", 0, 0, 0.5], ["Cl", "4i", 0.2691, 0, 0.4276], ["Cl", "8j", 0.1333, 0.1704, 0.768]], "relaxed_in": "r²SCAN+rVV10", "starting_structure": "a calculated one from the Alexandria database"}, "ground_state": {"method": "r²SCAN+rVV10", "program": "dft", "energy_above_hull_meV_per_atom": 75, "magnetic_order": "antiferromagnetic", "kind_of_order_is_decided_in_this_method": false}, "notes_on_the_results": {"notes": ["The gap of these bands, 0.56 eV, is well under HSE06's, 1.90, so their edges may be other states than the real ones, or have other shapes.", "The magnetic cell is twice as large as the crystal's primitive cell. That folds the bands, so the next band can be the same one, brought from another wavevector.", "The interpolation failed our checks on a uniform k-mesh of 140 points, so these masses are from one of 320, with any finer points near the band edges.", "The remaining notes are on the crystal's structure and ground state.", "The magnetic order is undecided, since the lowest states are too close to rank with confidence.", "The ground state leaves out spin–orbit coupling, which is strong on Ru, and can change or remove the moments, and with them the order and any gap."], "on_the_method": {"known_error": "We have no test on magnets or on bands as narrow as its electrons' and holes', whose masses depend strongly on the functional, and whose real carriers often hop as small polarons."}}, "run_times": {"this_property": ["r²SCAN+rVV10 single point with band energies, 13 runs (16 atoms, 96 k-points, spin-polarised): from 24 s (bands at 291 k-points) to 1.8 min (bands at 393 k-points) on 16 vCPUs, summing to 14 min.", "BoltzTraP2, band interpolation and Boltzmann transport, 2 runs (16 atoms, 6 bands): 3 s (322 irreducible k-points) and 29 s (1,527 irreducible k-points) on 4 vCPUs (AMD EPYC).", "Together these used 3.8 vCPU-hours."]}}